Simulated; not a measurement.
{"formula": "MgPd6As2", "space_group": "C2/m", "property": "electric field gradients and quadrupole couplings", "method": {"name": "r²SCAN", "program": "dft", "known_error": "In our tests on 74 crystals, 83 quadrupole couplings of various elements lay typically 10% from the measured ones, and within 25% four times in five, though small ones can be far off."}, "notes": ["The gradients are for atoms at rest. Vzz is the tensor's principal value of largest size. A coupling is the size of eQVzz/h, for the isotope's tabulated quadrupole moment Q (Stone, IAEA, INDC(NDS)-0833, 2021). A site's number counts its element's sites in the structure's order."], "caution": "Some of these results are doubtful; see the notes after them.", "values": {"sites": {"Mg": {"Vzz_1e21_V_per_m2": 0.7, "asymmetry": 0.09, "isotope": "25Mg", "quadrupole_coupling_size_MHz": 3.39, "highest_NQR_line_MHz": 1.02}, "Pd1": {"Vzz_1e21_V_per_m2": null}, "Pd2": {"Vzz_1e21_V_per_m2": null}, "Pd3": {"Vzz_1e21_V_per_m2": null}, "As": {"Vzz_1e21_V_per_m2": 3.61, "asymmetry": 0.75, "Vzz_axis": "at 79° to its shortest bond (to Pd)", "isotope": "75As", "quadrupole_coupling_size_MHz": 27.1, "highest_NQR_line_MHz": 14.8}}}, "structure": {"cell": {"a": 13.278, "b": 4.352, "c": 5.146, "beta": 111.58}, "sites": [["Mg", "2a", 0, 0, 0], ["Pd", "4i", 0.1188, 0, 0.5547], ["Pd", "4i", 0.224, 0, 0.1602], ["Pd", "4i", 0.4444, 0, 0.2016], ["As", "4i", 0.3537, 0, 0.6783]], "relaxed_in": "r²SCAN", "starting_structure": "a calculated one from the Alexandria database"}, "ground_state": {"method": "r²SCAN", "program": "dft", "energy_above_hull_meV_per_atom": 110, "magnetic_order": "none"}, "notes_on_the_results": {"notes": ["In 10²¹ V/m², Vzz comes out as −2.82 (asymmetry 0.56) at Pd1, +1.52 (asymmetry 0.72) at Pd2 and +2.19 (asymmetry 0.19) at Pd3. That isn't given as a value, since it's what is left of large parts that cancel, on which our codes have disagreed.", "By Löwdin's projections, As's p orbital along the axis of Vzz holds 1.15 electrons, and the two across it 1.19 each on average. These counts move charge from anions to cations, so they compare only between sites with like neighbours, and to about 0.03 electron. In our tests an imbalance of under 0.2 electron followed the gradient poorly.", "At Mg, a coarser mesh of k-points may change the gradient by up to a quarter, or by 0.04 × 10²¹ V/m² where it is small."]}, "run_times": {"this_property": ["r²SCAN single point with electric field gradients, 2 runs (9 atoms): 12 s (1,625 k-points) and 20 s (3,087 k-points) on 16 vCPUs (AMD EPYC).", "r²SCAN single point (9 atoms, 720 k-points): 9 s on 16 vCPUs (AMD EPYC).", "Together these used 11 vCPU-minutes."]}}